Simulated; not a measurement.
{"step": "Rh(EtCp)(cod)* → Rh(cyclo[CH2CH2CHCHCH2CHCHCH])(EtCp)* + H*", "covered_by": "CO*, 13 in the cell, or 7.3 a nm²", "abbreviations": {"EtCp": "ethylcyclopentadienyl, C7H9", "cod": "1,5-cyclooctadiene, C8H12"}, "face": "Rh(211)", "about": "Part of a network of reactions for the thermal atomic layer deposition of Rh on itself. The slab was cut from the crystal at rev-vdW-DF2's lattice (a = 3.811 Å), and is 8.4 Å thick, with its lowest 50% of atoms held. It has (111) terraces three atoms wide, between (100) steps. In rev-vdW-DF2's tests of this slab with Cl, CO and an adatom, a finer k-mesh than the energies' moved an energy of adsorption by up to 0.02 eV (1.3%), a wider cell (where the site was the same) by 0.006 eV (0.4%), and more held layers by 0.03 eV (1.7%), where the percentages are of those energies' mean size. The clean slab has no moment in rev-vdW-DF2, but r²SCAN+rVV10 has a magnetic state that is 2 meV an atom lower, which isn't used.", "method": "Plane-wave PAW DFT in our DFT code. rev-vdW-DF2 made the structures and vibrations, from starts that learned potentials proposed, and r²SCAN+rVV10, optB88-vdW and RPBE are single points on those structures. optB88-vdW is close kin to rev-vdW-DF2, so their agreement shows little. RPBE has no dispersion, so it binds large fragments too weakly, to the slab and to each other. A star marks what is adsorbed. Energies are electronic, with no zero-point energy unless they say so. PET-MAD ran with D3 dispersion. The slab is Rh120, with its lowest 60 atoms held, in a cell of 1.78 nm² by 27.5 Å, with a dipole correction. Its k-mesh is 2×2 shifted for structures and 2×2 shifted for energies, which are extrapolated from a Gaussian smearing of 0.2 eV. Each energy had a search for lower electronic states. rev-vdW-DF2's also tested for a magnet, and the other methods have spin only where it found one. In a bond or a structure the slab's atoms are marked (s) and the layer's (l), and z is from the slab's highest atom under the layer alone. Atoms count as bonded within 1.22 times the sum of their covalent radii plus 0.1 Å, and hollows of different stacking aren't told apart. Wavenumbers are with the slab held still, so by the reduced mass the stretch of a bond to one of its atoms is too low, by up to about half where that atom is much the lighter. The layer is held still too, so the stretch of a heavy atom's bond to one of its light atoms can be several times too low. The layer's copies are spectators, and whatever the equation names is added to them. Every structure has that same count, which stay whole on the slab but are arranged anew, and its energy is taken against the layer alone, as its own search arranged it, which needn't be the lowest way. What is added can squeeze the spectators into the rest of a small cell, which can cost more than on a wide face at this coverage. Only a metal atom that is added, bare or in a complex, may bond to spectators, and not if one of its ligands is their like. Any other bond to one counts as another species, and so as another step. Whether such a layer would form, or last at a process's temperature, isn't tested here. Each reactant and product is at its lowest found, in a cell of its own with the whole layer. But Rh(EtCp)(cod)* was sought by landing the free molecule, so a lower form may lie behind a barrier. A path may pass through such a form, and the values still count from the given one.", "the_layer_alone_in_rev-vdW-DF2": {"copies_by_their_bonds": {"C to 2 Rh": 9, "C to 3 Rh": 4}}, "search": "The learned potential PET-MAD began 18 scans and 40 guesses with the bonds half made, tried tops in 80 further arrangements of the spectators, and refined the lowest. A further search put DFT's top on the clean face among the spectators. DFT tried only the lowest few paths, and a lower one may exist. Moves between sites, of the spectators too, are taken to be faster than the step.", "known_errors": ["Against 15 barriers of small molecules on Ru, Rh, Ir and NiAl, derived from measurements (three are those of functionals that match molecular beams, one of them RPBE), the mean absolute error was 0.41 eV (46% of the mean size) in rev-vdW-DF2, 0.50 (55%) in r²SCAN+rVV10, 0.35 (39%) in optB88-vdW and 0.16 (18%) in RPBE. On average rev-vdW-DF2 put the 7 from the gas 0.56 eV (77%) too low, the 5 splittings on the surface 0.29 eV (31%) too low and the 3 recombinations 0.28 eV (22%) too high. In rev-vdW-DF2, 29 differences between them of over 0.2 eV (0.87 on average) were 58% off, and 86% had the right sign. So rev-vdW-DF2 missed our pass mark (0.2 eV and 25%, with differences under 50% off and 85% right in sign). RPBE met it. Trends between faces are barely tested. No measured case had a halogen, a precursor or a large ligand, or was on Mo or a silicide.", "In all 26 whole reactions that were checked against tabulated enthalpies (of metal halides, carbonyls and RuO₄), all four methods put the way from the gaseous precursor to the film too far uphill, by a mean 1.6 to 1.9 eV a molecule (47% to 57% of the mean size). Their spread doesn't show this error, and how it's shared among the steps is unknown.", "That check is of clean faces. Among spectators only two values were checked, water's binding among O on Ru and CO's barrier to burning among O on Rh (with 0.44 of a layer, against the measured 0.5), and the mean absolute error was 0.18 eV (20% of the mean size) in rev-vdW-DF2, 0.33 (37%) in r²SCAN+rVV10, 0.18 (21%) in optB88-vdW and 0.27 (30%) in RPBE. These are too few for a pass.", "A lower arrangement may exist. A fragment that is no step's reactant has seldom had such a start.", "Of 161 random states and tops on covered faces, a search twice as long from another seed found one lower by over 0.1 eV for 29 (18%), by 1.12 eV at most, and only a higher one for 25. It found one for 1 of the 2 that had none.", "In 14 random cases with no spin in the narrower cells, VASP's r²SCAN+rVV10 gave the saddles' heights over their two ends within 0.008 eV of this program's on average (1.0% of their mean size), and 0.04 eV at worst."], "outcome": "The top is a saddle that was converged on DFT's forces, with a negative curvature along its mode. DFT relaxations from its two sides gave the structures before and after it. Those could stop at 0.05 eV/Å, so either may be a shelf and no true minimum.", "top_above_the_reactants_eV": {"covered": {"rev-vdW-DF2": 1.04, "r²SCAN+rVV10": 1.11, "optB88-vdW": 1.16, "RPBE": 1.39, "range": "0.35 eV, 30% of their mean size (0.12 eV without RPBE)"}, "clean": {"rev-vdW-DF2": 0.49, "r²SCAN+rVV10": 0.53, "optB88-vdW": 0.55, "RPBE": 0.51}}, "top_above_the_free_molecule_eV": {"covered": {"rev-vdW-DF2": -1.01, "r²SCAN+rVV10": -1.63, "optB88-vdW": -0.94, "RPBE": 3.83, "range": "5.46 eV, 295% of their mean size (0.69 eV without RPBE)", "signs": "differ, but only by RPBE's"}, "clean": {"rev-vdW-DF2": -2.75, "r²SCAN+rVV10": -3.36, "optB88-vdW": -2.62, "RPBE": 0.81}}, "rise_of_the_top_from_the_clean_face_eV": {"rev-vdW-DF2": 1.74, "r²SCAN+rVV10": 1.74, "optB88-vdW": 1.68, "RPBE": 3.01, "range": "1.33 eV, 65% of their mean size (0.06 eV without RPBE)", "signs": "agree"}, "entrance": "PET-MAD pressed the molecule through the layer onto the slab and lifted it off in several ways, and DFT relaxed only the highest point of the lowest one or two, with the height of its centre held and springs that keep its bonds from stretching far, which can raise it. A point whose layer then moved by over 0.8 Å is passed over, so the easiest way in may be lower. It lay 5.0 Å from the slab, and at -0.70 eV against the free molecule in rev-vdW-DF2. So no clear barrier over the gas was seen, but the potential may hide one further in. The layer moved by up to 0.4 Å in that relaxation, so a point further in may lie higher.", "rates": {"about": "By transition-state theory, at kT/h over the highest in free energy of the top and the two sides, with no tunnelling, diffusion or count of equivalent paths. Where two fragments meet, a constant is per site, and is to be multiplied by both coverages. The adsorbate's atoms vibrate harmonically on a rigid slab, with imaginary modes and those under 50 cm⁻¹ raised to that, which understates the entropy of what is loosely bound. They leave out the layer's own vibrations and the entropy of its arrangements. The products apart have no energy here, so no rise to them is counted.", "°C": [200, 300, 400], "forward": {"rev-vdW-DF2_zero_point_change_to_the_top_eV": -0.25, "rev-vdW-DF2_prefactor_over_the_top_at_300_°C_per_s": "2.3e+12", "log10_rate_constant_per_s": {"rev-vdW-DF2": [3.9, 5.4, 6.5], "r²SCAN+rVV10": [3.1, 4.8, 6.0], "optB88-vdW": [2.6, 4.3, 5.6], "RPBE": [0.2, 2.3, 3.9], "range": [3.7, 3.1, 2.6], "range_without_RPBE": [1.3, 1.1, 0.9]}}, "from_the_gas": {"about": "Of an ideal gas that is trapped at every collision, and then either leaves or takes this step, on 15 sites a nm². It assumes a free way to where the path begins, which may be a ready hole in the layer, so the real chance may be orders of magnitude lower.", "collisions_per_site_and_s_at_10_Pa": [4600.0, 4200.0, 3900.0], "log10_chance_per_collision_if_the_way_in_is_free": {"rev-vdW-DF2": [0.0, 0.0, 0.0], "r²SCAN+rVV10": [0.0, 0.0, 0.0], "optB88-vdW": [0.0, 0.0, 0.0], "RPBE": [-46.4, -39.5, -34.5], "range": [46.4, 39.5, 34.5], "range_without_RPBE": [0.0, 0.0, 0.0]}}}, "in_rev-vdW-DF2": {"apart": {"Rh(EtCp)(cod)*": "Rh to 3 Rh; C to 1 Rh (×4)"}, "along_the_path": {"before": {"eV_against_the_top_on_the_structures_mesh": -0.88, "parting_C35–H36_Å": 1.1, "bonded": "Rh to 3 Rh; C to 1 Rh (×3)"}, "top": {"eV_against_the_top_on_the_structures_mesh": 0.0, "parting_C35–H36_Å": 1.81, "bonded": "Rh to 3 Rh; C to 1 Rh (×5); H to 1 Rh; H to 2 Rh"}, "after": {"eV_against_the_top_on_the_structures_mesh": -0.07, "parting_C35–H36_Å": 2.69, "bonded": "Rh to 3 Rh; C to 1 Rh (×5); H to 1 Rh; H to 3 Rh"}}, "at_the_top": {"bonds_to_the_slab_Å": {"Rh1–Rh(s)": [2.64, 2.71, 2.9], "C9–Rh(s)": [2.47], "C10–Rh(s)": [2.16], "C12–Rh(s)": [2.23], "C14–Rh(s)": [2.24], "H33–Rh(s)": [1.97], "C35–Rh(s)": [2.4], "H36–Rh(s)": [1.73, 1.74]}, "own_bonds_Å": {"C2–C6": 1.54, "C6–C9": 1.49, "C9–C10": 1.44, "C10–C12": 1.47, "C12–C14": 1.43, "Rh1–C16": 2.19, "C9–C16": 1.45, "C14–C16": 1.47, "Rh1–C18": 2.23, "Rh1–C20": 2.19, "C18–C20": 1.42, "C20–C22": 1.5, "C22–C25": 1.53, "Rh1–C28": 2.24, "C25–C28": 1.51, "Rh1–C30": 2.19, "C28–C30": 1.4, "C30–C32": 1.5, "C18–C35": 1.5, "C32–C35": 1.5}, "bader_charge_e": 0.63, "bader_charges_e": {"Rh1": 0.35, "C2": 0.03, "C6": 0.07, "C9": -0.06, "C10": -0.09, "C12": -0.09, "C14": -0.07, "C16": -0.08, "C18": -0.09, "C20": -0.06, "C22": 0.06, "C25": 0.05, "C28": -0.07, "C30": -0.07, "C32": 0.03, "C35": -0.09}, "work_function_eV": {"the_layer_alone": 6.81, "with_it": 5.38}, "wavenumbers_cm-1": "25 78 83 90 96 101 110 125 147 152 165 175 201 206 232 242 269 292 316 320 353 357 388 400 425 450 472 483 557 571 602 633 650 691 718 757 788 791 791 810 825 837 837 846 863 891 895 921 933 947 962 965 968 984 988 1005 1012 1026 1031 1041 1051 1088 1153 1159 1164 1167 1191 1203 1219 1239 1254 1270 1276 1283 1289 1297 1300 1325 1333 1337 1345 1351 1361 1405 1412 1422 1436 1440 1450 1451 1468 2390 2718 2913 2945 2946 2955 2962 2981 2991 2996 3011 3029 3043 3052 3073 3094 3096 3105 3126 3128", "to_the_nearest_spectators_Å": ["H7–O(l) 2.21", "H21–O(l) 2.33", "H31–O(l) 2.41"], "structure_Å": "Rh1 0.00 0.00 1.63; C2 3.23 2.81 4.14; H3 3.14 3.76 4.69; H4 3.14 1.99 4.87; H5 4.24 2.77 3.70; C6 2.14 2.73 3.06; H7 2.26 3.58 2.38; H8 1.15 2.81 3.52; C9 2.28 1.44 2.32; C10 3.32 1.14 1.38; H11 4.11 1.85 1.14; C12 3.60 -0.31 1.44; H13 4.58 -0.73 1.23; C14 2.65 -0.89 2.34; H15 2.80 -1.83 2.86; C16 1.80 0.19 2.87; H17 1.46 0.16 3.91; C18 -1.96 1.05 1.70; H19 -2.08 1.79 0.88; C20 -1.11 1.53 2.73; H21 -0.65 2.49 2.50; C22 -1.19 1.22 4.20; H23 -0.27 1.58 4.67; H24 -2.01 1.81 4.65; C25 -1.37 -0.28 4.47; H26 -1.01 -0.52 5.48; H27 -2.45 -0.53 4.46; C28 -0.65 -1.13 3.45; H29 0.22 -1.70 3.79; C30 -1.30 -1.62 2.31; H31 -0.94 -2.54 1.87; C32 -2.75 -1.34 2.07; H33 -2.96 -1.96 1.13; H34 -3.40 -1.80 2.84; C35 -3.12 0.09 1.81; H36 -2.99 0.00 0.00; H37 -3.93 0.50 2.43; Rh(s) -0.24 -0.66 -0.91; Rh(s) 1.73 1.19 -0.07; Rh(s) 2.10 -1.43 0.23; Rh(s) -4.23 -2.90 -0.05; Rh(s) -4.72 -0.15 0.03; Rh(s) -2.60 0.21 -1.67; O(l) 4.15 4.22 1.42; O(l) -0.12 4.77 2.42; O(l) -1.07 -4.89 1.35"}}, "notes": ["In RPBE the reactant lies above the free molecule at this structure, so barriers and rates from that state mean little there."], "doubts": ["Some of these results are doubtful; see the notes after them."], "notes_on_the_results": {"doubts": ["Rh(EtCp)(cod)* on the clean face has a ring that lies on the slab, and holds its Rh by only one carbon, so it's well on the way to splitting.", "In rev-vdW-DF2 1 of 5 starts of Rh(EtCp)(cod)* on the clean face didn't stay as they were. The lowest of those became Rh(cod)* + (EtCp)*, 1.08 eV below the given state, which may be short-lived.", "On a rigid slab the saddle has no imaginary mode, so its lowest one is left out of the rates."]}, "run_times": ["a search for a fragment's layers with the learned potential PET-MAD (192 atoms): 8,826 s on 16 vCPUs (AMD EPYC).", "anneals by molecular dynamics, and relaxations with a learned potential, and not DFT (146 atoms): 90 s on one shared H100.", "relaxations with a learned potential, and not DFT (146 atoms): 2 s on one shared H100.", "rev-vdW-DF2 relaxation of a slab in our DFT code, 4 runs (146 atoms): 480 to 1,630 s each on 16 vCPUs (AMD EPYC, Intel Xeon).", "rev-vdW-DF2 single point on a slab in our DFT code, with a search for lower electronic states, 4 runs (146 to 183 atoms): 110 to 1,233 s each on 16 vCPUs (AMD EPYC, Intel Xeon).", "a search for a fragment's poses with the learned potential PET-MAD (157 atoms): 3,440 s on 16 vCPUs (AMD EPYC).", "a search for a step's saddles with the learned potential PET-MAD, 3 runs (157 to 183 atoms): 1,261 to 2,858 s each on 16 vCPUs (AMD EPYC, Intel Xeon).", "a search for a fragment's poses among spectators with the learned potential PET-MAD (183 atoms): 2,257 s on 16 vCPUs (AMD EPYC).", "rev-vdW-DF2 search for a saddle and its ends in our DFT code, with the learned potential PET-MAD choosing the steps, 3 runs (183 atoms): 5,085 to 6,487 s each on 16 vCPUs (Intel Xeon).", "r²SCAN+rVV10 single point on a slab in our DFT code, with a search for lower electronic states, 2 runs (146 to 183 atoms): 307 to 349 s each on 16 vCPUs (AMD EPYC).", "optB88-vdW single point on a slab in our DFT code, with a search for lower electronic states, 2 runs (146 to 183 atoms): 131 to 214 s each on 16 vCPUs (AMD EPYC, Intel Xeon).", "RPBE single point on a slab in our DFT code, with a search for lower electronic states, 2 runs (146 to 183 atoms): 128 to 243 s each on 16 vCPUs (Intel Xeon).", "rev-vdW-DF2 force constants of an adsorbate by finite differences in our DFT code, 7 runs (183 atoms): 1,909 to 8,870 s each on 16 vCPUs (AMD EPYC, Intel Xeon)."]}